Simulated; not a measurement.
{"formula": "K3PdH5", "space_group": "P4/mbm", "property": "band gap under pressure", "method": {"name": "r²SCAN, from cells of slightly less and more volume with the shape and atoms relaxed, at 0 K", "program": "dft", "known_error": "In our tests of r²SCAN on nine mostly stiff crystals without moments, the gap's dE/d ln V was on average 1.0 eV from the measured one and its dE/dP 7 meV per GPa, though a soft crystal's error per GPa can be many times that."}, "notes": ["The remaining notes are on the crystal's structure and ground state.", "The gap in r²SCAN is typically 20 to 30% too narrow, by our tests."], "caution": "Some of these results are doubtful; see the notes after them.", "structure": {"cell": {"a": 7.347, "c": 5.788}, "sites": [["K", "2a", 0, 0, 0], ["K", "4h", 0.1833, 0.6833, 0.5], ["Pd", "2d", 0, 0.5, 0], ["H", "2b", 0, 0, 0.5], ["H", "8k", 0.3869, 0.8869, 0.1987]], "relaxed_in": "r²SCAN", "starting_structure": "a measured one, of the deuterated compound, from the Crystallography Open Database"}, "values": {"gap_slope_with_pressure_meV_per_GPa": -42.9, "gap_slope_with_log_volume_eV": 0.8, "least_direct_gap_slope_with_log_volume_eV": 0.8, "hydrostatic_bulk_modulus_GPa": 18.6}, "ground_state": {"method": "r²SCAN", "program": "dft", "energy_above_hull_meV_per_atom": 0, "band_gap_eV": 3.33, "magnetic_order": "none"}, "notes_on_the_results": {"notes": ["With 2% less and more volume (steps of 0.02 in ln V), and the shape and atoms relaxed, the pressure changes by +0.39 and −0.36 GPa, which is a bulk modulus of 18.6 GPa. Each 1% of volume changes a by 0.39% and c by 0.22%.", "The r²SCAN gap changes by −16 meV when squeezed and by +16 meV when stretched, so dE/d ln V is 0.80 eV and dE/dP is −42.9 meV per GPa.", "The gap stays direct, so the least direct gap has nearly the same slope.", "A slope of under 1 eV in the volume is within the method's error, so even its sign is unsure."]}, "run_times": {"this_property": ["r²SCAN relaxation in a fixed cell, 7 runs (18 atoms, 175 k-points): from 7 s (1 step) to 13 s (3 steps) on 16 vCPUs (AMD EPYC), summing to 70 s.", "r²SCAN single point with band energies, 3 runs (18 atoms, 36 k-points): from 11 s (bands at 32 k-points) to 16 s (bands at 31 k-points) on 4 vCPUs (AMD EPYC), summing to 39 s.", "Together these used 21 vCPU-minutes."]}}